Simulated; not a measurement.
{"formula": "K3GdF6", "space_group": "P2_1/c", "property": "relaxed structure and ground state", "method": {"name": "r²SCAN+rVV10", "program": "dft", "in_general": "The crystal is relaxed with density functional theory in a plane-wave PAW code, using r²SCAN+rVV10, with spin. That is r²SCAN, a meta-GGA functional, with the nonlocal rVV10 term for dispersion forces. DFT starts from a learned potential's guess (PET-MAD or PET-OMat) where that lies near the starting structure, and from the starting structure too where the guess goes far. A few collinear magnetic orders are tried wherever a moment survives, and the relaxation keeps the starting symmetry unless such an order lowers it. All this is at 0 K, for perfectly ordered crystals, without zero-point energy, spin–orbit coupling or a Hubbard U."}, "caution": "Some of these results are doubtful; see the notes after them.", "values": {"volume_Å3_per_atom": 18.43, "density_g_per_cm3": 3.5, "formation_energy_eV_per_atom": -3.554, "cohesive_energy_eV_per_atom": 4.79, "band_gap_eV": 6.32, "least_direct_gap_eV": 6.39, "magnetic_order": "ferromagnetic", "net_spin_moment_μB_per_formula_unit": 7.0, "largest_atomic_spin_moment_μB": 6.83}, "structure": {"cell": {"a": 6.287, "b": 6.586, "c": 10.712, "beta": 123.81}, "sites": [["K", "2a", 0, 0, 0], ["K", "4e", 0.2193, 0.059, 0.7419], ["Gd", "2d", 0.5, 0, 0.5], ["F", "4e", 0.1625, 0.1793, 0.4469], ["F", "4e", 0.2464, 0.7288, 0.4197], ["F", "4e", 0.3997, 0.068, 0.2707]], "relaxed_in": "r²SCAN+rVV10", "starting_structure": "a calculated one from the Materials Project", "before_relaxation": {"space_group": "P2_1/c", "cell": {"a": 6.321, "b": 6.611, "c": 10.834, "beta": 124}, "sites": [["K", "2a", 0, 0, 0], ["K", "4e", 0.2217, 0.0571, 0.7424], ["Gd", "2d", 0.5, 0, 0.5], ["F", "4e", 0.1635, 0.1791, 0.448], ["F", "4e", 0.2471, 0.7288, 0.4207], ["F", "4e", 0.3966, 0.0674, 0.2717]]}}, "notes_on_the_results": {"notes": ["Relaxed K₃GdF₆: space group P2_1/c, 20 atoms in the primitive cell, 18.43 Å³ per atom, 3.50 g/cm³", "Neighbours: K1 has 6 F (2 at 2.54, 2 at 2.61 and 2 at 2.63 Å) [KF₆ octahedron, angles 81 to 99°]. K2 has 8 F (7 at 2.61 to 3.08 and 1 at 3.48 Å) [1 more F at 3.91 Å]. Gd has 6 F (2 at 2.21 and 4 at 2.22 Å) [GdF₆ octahedron]. F1 has 1 Gd at 2.21 Å and 4 K (2 at 2.54 to 2.63 and 2 at 2.97 to 3.08 Å). F2 has 1 Gd at 2.22 Å and 4 K (3 at 2.62 to 2.81 and 1 at 3.48 Å). F3 has 1 Gd at 2.22 Å and 3 K (2 at 2.61 and 1 at 2.65 Å). The shortest K–K distance is 3.62 Å and K–Gd 3.71 Å.", "Formation energy: −3.554 eV per atom, from bcc K (space group Im-3m), ferromagnetic hcp Gd (space group P6_3/mmc) and F₂ molecules.", "Magnetism: undecided, since the lowest states are too close to rank with confidence. One has opposed spins and no net moment, and the results here are for another, which is ferromagnetic, with a net moment of 7.00 μB per formula unit (μ₀M = 0.443 T). The moments within atomic spheres, whose radii are about 0.4 of each atom's shortest bond and so grow with it, are Gd 6.83 μB.", "This is the lowest state found from eight collinear starts. With the full k-points, and relaxed only where that promised a gain, the best other state, in which the share of Gd–Gd pairs that are opposed is 1/3 at 6.29 Å, half at 6.45 Å and none at 6.59 Å, lies within 0.1 meV per Gd of it.", "Band gap (r²SCAN+rVV10): 6.32 eV, from the top of the valence bands at Γ in the majority spin to the bottom of the conduction bands at the zone-boundary point k = (0.5, 0, 0) in the other. The least direct gap within one spin is 6.39 eV, at Γ. Here k is in the reciprocal axes of the conventional cell."]}, "run_times": {"this_calculation": ["r²SCAN+rVV10 single point, 16 runs (spin-polarised): from 5 s (20 atoms, 24 k-points) to 46 s (20 atoms, 120 k-points) on 16 vCPUs, summing to 4.3 min.", "r²SCAN+rVV10 relaxation (20 atoms, 24 k-points, spin-polarised, 6 steps): 21 s on 16 vCPUs (Intel Xeon).", "r²SCAN+rVV10 single point with band energies, 2 runs (20 atoms, 120 k-points, spin-polarised): 21 s (bands at 86 k-points) and 30 s (bands at 34 k-points) on 16 vCPUs.", "Together these used 87 vCPU-minutes."]}}